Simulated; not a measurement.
{"formula": "SrFeGe", "space_group": "P4/nmm", "property": "band gap", "method": {"name": "HSE06, without phonons or spin–orbit coupling", "program": "dft", "known_error": "In our tests on 44 magnetic insulators of 3d metals, HSE06 missed the measured gap, mostly an edge of absorption, by 0.7 eV on average, and was usually too wide."}, "notes": ["Whether the gap is direct is judged in the zone of the magnetic cell, which is twice as large as the crystal's primitive cell and folds its bands.", "HSE06 can open a false gap in a magnetic chalcogenide, pnictide or intermetallic compound of V, Cr, Fe, Co or Ni that is really a metal, or make a real gap far too wide: in one of our tests three times the measured one.", "The remaining notes are on the crystal's structure and ground state.", "r²SCAN puts the magnetic metals Cr, Fe and Co too low in energy beside many of their compounds, so one that has been made can seem unstable, most of all where that element is among its competing phases.", "r²SCAN can give a metal moments that are too large, or that the real one lacks, and can choose the wrong order."], "caution": "The crystal's structure or ground state is in some doubt; see the notes after the results.", "values": {"band_gap_eV": 0.21, "gap_type": "indirect", "least_direct_gap_eV": 0.44}, "structure": {"origin_choice": 2, "cell": {"a": 4.317, "c": 7.321}, "sites": [["Sr", "2c", 0.25, 0.25, 0.3234], ["Fe", "2a", 0.75, 0.25, 0], ["Ge", "2c", 0.25, 0.25, 0.8128]], "relaxed_in": "r²SCAN", "starting_structure": "a guess, made by putting other elements into a known structure and scaling its cell"}, "ground_state": {"method": "r²SCAN", "program": "dft", "energy_above_hull_meV_per_atom": 160, "band_gap_eV": 0.0, "magnetic_order": "antiferromagnetic"}, "notes_on_the_results": {"notes": ["The remaining notes are on the crystal's structure and ground state.", "In its magnetic order, a distortion strains the crystal by up to 1.4%, which is averaged out in the structure that is given."]}, "run_times": {"this_property": ["HSE06 single point with band energies, 4 runs (12 atoms, 64 k-points, spin-polarised): from 54 s (bands at 5 k-points) to 75 s (bands at 6 k-points) on 16 vCPUs (AMD EPYC), summing to 4.6 min.", "HSE06 single point (12 atoms, 64 k-points, spin-polarised): 45 s on 16 vCPUs (AMD EPYC).", "Together these used 86 vCPU-minutes."]}}